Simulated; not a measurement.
{"formula": "ZnC4O4·2H2O", "space_group": "C2/c", "property": "pair of antisites", "of": {"defect": "C and O on each other's sites", "ends_as": "another defect, in which an exchanged atom lies far from the site that it was given", "charge": 0}, "method": {"name": "r²SCAN supercell, relaxed in a fixed cell", "program": "dft", "known_error": "It wasn't checked against measurement; in our tests larger cells changed it by up to 0.52 eV, and may change it by more where the two atoms aren't neighbours or leave their sites."}, "notes": ["Two nearby atoms of unlike elements, from among C and O, were exchanged in a supercell of 120 atoms that repeats every 10.6 Å, and all atoms were relaxed in the fixed cell.", "Only the neutral defect was calculated, though in a crystal with a gap a charged one may cost less.", "An element's sites are numbered in the order in which the structure lists them.", "The remaining notes are on the crystal's structure and ground state.", "The gap in r²SCAN is typically 20 to 30% too narrow, by our tests."], "caution": "Some of these results are doubtful; see the notes after them.", "structure": {"cell": {"a": 13.133, "b": 7.17, "c": 7.753, "beta": 123.65}, "sites": [["Zn", "4c", 0.25, 0.25, 0], ["H", "8f", 0.0268, 0.1862, 0.941], ["H", "8f", 0.1388, 0.0782, 0.1329], ["C", "8f", 0.0417, 0.3716, 0.3401], ["C", "8f", 0.1397, 0.3817, 0.5564], ["O", "8f", 0.1068, 0.1293, 0.9952], ["O", "8f", 0.1257, 0.2876, 0.6797], ["O", "8f", 0.2301, 0.4824, 0.6057]], "relaxed_in": "r²SCAN", "starting_structure": "a measured one from the Crystallography Open Database"}, "values": {"energy_to_exchange_two_nearby_atoms_eV": 0.01}, "ground_state": {"method": "r²SCAN", "program": "dft", "energy_above_hull_meV_per_atom": 222, "magnetic_order": "none"}, "notes_on_the_results": {"notes": ["The cheapest pair that stays exchanged is C1–O1 (3.66 Å), whose exchange takes 0.01 eV.", "The exchanged O ends 0.6 Å and the exchanged C ends 1.8 Å from the site that it was given, so the energy is that of what the swap turns into, and not of a plain pair of antisites. The distances that shorten by 0.4 Å or more, to under 3.6 Å, are 1 C–C from 3.35 to 1.33 Å, 1 C–C from 3.53 to 2.47 Å, 1 C–O from 3.66 to 2.38 Å, 1 C–C from 4.51 to 2.78 Å, 1 C–H from 2.67 to 2.08 Å, 1 C–H from 3.26 to 2.10 Å and 20 more, which may include new bonds. In all, 2 H and 1 C move by 0.7 to 1.8 Å.", "The crystal's gap in r²SCAN is 4.21 eV, and the swap leaves 2.0 electrons in it, about 0.8 eV above the valence band. Further filled levels lie up to about 0.2 eV above the valence band.", "A learned potential (PET-OMat) finds the crystal itself ready to distort, which may be its own error, so DFT started from the undistorted crystal. Other minima weren't looked for, and one may be lower. Also relaxed: C1–O1 (3.35 Å), 1.47 eV higher; C1–O1 (3.72 Å), 2.79 eV higher; C1–O2 (2.30 Å), 3.90 eV higher; C1–O3 (2.31 Å), 4.58 eV higher; C2–O1 (3.53 Å), 5.99 eV higher; C2–O1 (3.22 Å), 6.12 eV higher; C2–O2 (3.89 Å), 7.26 eV higher; C2–O3 (3.61 Å), 11.12 eV higher; C2–O3 (3.86 Å), 11.25 eV higher; C2–O3 (3.70 Å), 11.29 eV higher; C2–O1 (3.69 Å), 11.30 eV higher; C2–O2 (3.69 Å), 13.44 eV higher; and 1 more. C1–O1 (3.73 Å), C2–O2 (1.26 Å) and C2–O3 (1.25 Å) don't count, since on relaxing one of the two atoms goes back to its own site. The relaxation kept any symmetry that the pair has, which may be all that stops its atoms from going back."]}, "run_times": {"this_property": ["The learned potential PET-OMat, relaxations of a supercell with an antisite pair, 2 runs (120 atoms): 2.8 min (11 defect positions) and 3.0 min (6 defect positions) on 16 vCPUs.", "r²SCAN relaxation in a fixed cell, 20 runs (120 atoms, 4 k-points): from 20 s (6 steps) to 3.2 min (36 steps) on 16 vCPUs (AMD EPYC), summing to 24 min.", "r²SCAN single point, 37 runs: from 6 s (30 atoms, 72 k-points) to 46 s (120 atoms, 4 k-points, spin-polarised) on 16 vCPUs, summing to 16 min.", "r²SCAN single point (30 atoms, 16 k-points): 7 s on 4 vCPUs (AMD EPYC).", "Together these used 12 vCPU-hours.", "Its runs, timed or not, include those on the perfect crystal."]}}